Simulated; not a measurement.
{"property": "capture of carriers at a defect's level", "host": "monoclinic HfO₂", "formula": "HfO2", "space_group": "P2_1/c", "defect": "a vacancy of O next to an interstitial H", "symbol": "v_O–H_i", "level": "(0/-1)", "lies_on": "site 2 of O's 2 kinds (3 Hf at a mean 2.08 Å in the crystal)", "method": "Every value is calculated by DFT, and not measured, in our plane-wave PAW DFT code. Each is under its method's name: the screened hybrid HSE06; DD-r²SCAN, which is r²SCAN with a share of 1/ε∞ = 0.22 of unscreened exact exchange; the middle-range hybrid HISS; or plain r²SCAN, whose gap is too narrow. The cell has 144 sites, on r²SCAN's lattice, with one mean-value k-point and smooth cutoffs centred on 510 eV (HSE06 and HISS) and 540 eV (DD-r²SCAN and r²SCAN). Each charge's start came from a search of many sites, shapes and spins in r²SCAN and HSE06, on an earlier build. HSE06 relaxed those starts. To find two states that a downhill path joins, one charge's structure is then given the other charge and relaxed. Each method relaxed both states at those spins, and followed each along the line through the minima, with closed shells kept unpolarised. Lower electronic states were searched for at both minima's structures, and not at the other points. The points take a looser SCF tolerance than the default, which moved a test's energy by under 0.2 meV. Where the carrier leaves its orbital on the defect, the difference of the two curves is extended as a straight line. Levels have Kumagai and Oba's correction (Phys. Rev. B 89, 195205), and count from that method's own band edges. The ions beyond the cell are added, as a second vibration that a point charge displaces, to the relaxation energies, Huang–Rhys factors, light, barriers and cross-sections. Cross-sections follow Alkauskas, Yan and Van de Walle (Phys. Rev. B 90, 075202), on each method's anharmonic curves. All take HSE06's electron–phonon coupling with the bands within 26 meV of the edge, uncorrected for the cell's charge, and a point charge's Sommerfeld factor at HSE06's harmonic mean mass. That analysis is by our own code. There is no spin–orbit coupling, dispersion term, vibrational entropy or narrowing of the gap by vibrations.", "lab_check": {"result": "This kind missed most of the marks that were set before it was compared with measurements. Only its levels passed. The figures are HSE06's, mostly for Si, Ge and GaN, and no gate oxide or silicon nitride was checked.", "levels": "Passed in HSE06 and DD-r²SCAN, and missed in the other two. 55 of 57 were found, and missed by 0.13 eV on average (10% of the gap), and by up to 0.67. DD-r²SCAN's missed by 0.13, HISS's by 0.18 and r²SCAN's by 0.28. Differences within a host missed by 0.14 eV, which is 90% of their mean size, though those over 0.2 eV had the right sign in 93% of pairs. The only three in oxides (Ga₂O₃ and ZnO) were all about 0.4 eV too shallow (34 to 71% of their depth). HSE06's gaps of GaN and AlN are 8% too narrow, and the other hybrids' 5 to 16% too wide. Oxides' gaps may be further off.", "relaxation_energies": "Missed. 20 were too large by 0.17 eV on average (53% of the measured mean), as an offset and not a factor, and the other hybrids' were larger still. In GaN about 0.07 eV of that comes from how the measured ones are defined. Changes within a host were good to 28%, and those over 0.1 eV had the right sign in 96% of pairs. Ten phonon energies were 37% too low, largely as they leave out the ions beyond the cell.", "light": "Missed. All 16 energies were too low, by 0.45 eV on average (17%; DD-r²SCAN's missed by 12% and HISS's by 11%) and by up to 1.3 in ZnO, though changes over 0.2 eV within a host all had the right sign. Ten widths in GaN were within 11% on average, but their order was unreliable.", "cross_sections": "Missed badly. 30 of 44 got a value. The 16 that release under three times their relaxation energy were off by a median factor of 10, and by up to 10⁵. The other 14 were off by a median factor of about 6,000, and by up to 10¹⁰ or more, nearly all too low, as were all 7 at attractive centres.", "barriers": "Missed. The cross-sections' own had a value for only 11, which missed by 0.02 eV on average, or as much as their size. Of the 16 classical barriers on the curves, 8 were under 0.1 eV, and the rest were 0.12 to 2.3 eV. So a high barrier or a small cross-section here doesn't show that the real capture is slow."}, "known_error": "A random sample, of 69 levels of 25 defects, was repeated in HSE06 in a cell about twice as large, at one k-point. In gaps over 2 eV the levels moved by 0.3% of the gap on average, the relaxation energies by 1.5% of their mean and the barriers by 5% of theirs. In narrower gaps those were 1.3%, 7% and 27%, the last mostly in a few cases. Cross-sections typically moved under twofold, but at worst by over 10⁵ (in Ge). By the later, fuller set of those repeats, about one in nine distances between the minima, and one in seven Huang–Rhys factors, moved by 10% or more. Searching 26 crossings in all coordinates changed their barriers by about 20% of their mean, and lowered 5 by over 0.1 eV. In a small cell, VASP's HSE06 repeated 172 sums of the two relaxation energies to 0.3% of their mean in the wider gaps, and to 0.5% in the narrower. In one more it ended in another electronic state, and was 55% higher. A barrier that rests on an extended curve is rough. Searching 61 defects again, with three times the random moves, found a lower state at 7 of their 183 stable charges (4%).", "definitions": "Q is the mass-weighted distance along the straight line from the higher charge's minimum (x = 0) to the lower's (x = 1). A charge's relaxation energy is its energy at the other's structure above its own minimum. Its phonon energy is from the cell's curvature along Q about that minimum, and its Huang–Rhys factor counts the phonons in its relaxation. A barrier on the curves is the least classical energy at which the two states meet, with the carrier at its band's edge. Tunnelling or a crossing off the line can make a real activation energy far lower, and a repulsive centre's field adds to it. Marcus's is (released − λ)²/4λ, for the mean relaxation energy λ, where the two are within twofold. A capture is inverted if it releases more than the final charge's relaxation energy. Light's energies are vertical ones, between the level and that band's edge. They're given where they lie in the gap and both charges keep the carrier on the defect, and don't show that it glows. A width is at half height, for a Gaussian. It takes one vibration along the line for all those in the cell, and so is narrower than they would give wherever soft and stiff ones both take part. A cross-section is for direct capture by many phonons alone, into one final structure, and is the coefficient over √(3kT/m), with the density-of-states mass. It leaves out capture through excited or hydrogen-like states, other vibrations, Auger capture and light, so a real one can be far larger. The carrier is taken to be in its band, though many oxides trap holes by themselves. A host's atom between the sites, with an empty site beside it, has sometimes just swung aside by about 1 Å, with its bonds whole. A small v is a vacancy.", "notes_with_values_in_HSE06_unless_they_name_another_method": ["In this host HSE06 traps a hole with no defect, about 0.11 eV from its band's edge. So a defect binds one only by as much as its level is deeper than that.", "Some of these results are doubtful; see the notes after them."], "band_gap_eV": {"HSE06": 5.72, "DD-r²SCAN": 6.58, "HISS": 6.58, "r²SCAN": 4.59}, "level_above_valence_band_eV": {"HSE06": 5.21, "DD-r²SCAN": 5.73, "HISS": 5.89, "r²SCAN": 4.5}, "distance_between_the_minima_u½Å": {"HSE06": 4.84, "DD-r²SCAN": 4.91, "HISS": 4.93, "r²SCAN": 4.72}, "longest_move_of_an_atom_Å": {"HSE06": 1.57, "DD-r²SCAN": 1.56, "HISS": 1.59, "r²SCAN": 1.53}, "part_of_each_relaxation_energy_from_ions_beyond_the_cell_eV": 0.28, "states": [{"charge": 0, "net_spin_μB": 1, "structure_in_HSE06": "One H lies on a 3-fold site of O, with 3 Hf at 2.09 to 2.16 Å and 1 O at 2.46 Å.", "relaxation_energy_eV": {"HSE06": 1.69, "DD-r²SCAN": 1.72, "HISS": 1.77, "r²SCAN": 1.64}, "phonon_energy_meV": {"HSE06": 42, "DD-r²SCAN": 42, "HISS": 43, "r²SCAN": 42}, "Huang_Rhys_factor": {"HSE06": 37.0, "DD-r²SCAN": 37.0, "HISS": 38.0, "r²SCAN": 36.0}}, {"charge": -1, "net_spin_μB": 0, "structure_in_HSE06": "One H lies between the sites, with 2 Hf at 1.86 to 1.96 Å and 1 O at 2.12 Å. A 3-fold site of O is empty, 1.66 Å from the H.", "relaxation_is_a_rough_one_from_an_extended_curve_in": "r²SCAN", "relaxation_energy_eV": {"HSE06": 0.91, "DD-r²SCAN": 1.0, "HISS": 1.12, "r²SCAN": 0.65}, "phonon_energy_meV": {"HSE06": 38, "DD-r²SCAN": 38, "HISS": 40, "r²SCAN": 37}, "Huang_Rhys_factor": {"HSE06": 20.0, "DD-r²SCAN": 22.0, "HISS": 24.0, "r²SCAN": 14.0}}], "electron_capture": {"reaction": "v_O–H_i(0) + e⁻ → v_O–H_i(-1)", "centre": "neutral", "energy_released_eV": {"HSE06": 0.5, "DD-r²SCAN": 0.85, "HISS": 0.68, "r²SCAN": 0.09}, "barrier_rests_on_an_extended_curve_in": "r²SCAN", "barrier_on_the_curves_eV": {"DD-r²SCAN": 0.02}, "Marcus's_barrier_eV": {"HSE06": 0.12, "DD-r²SCAN": 0.05, "HISS": 0.1}, "absorbed_light_that_frees_the_carrier_eV": {"HSE06": 2.2, "DD-r²SCAN": 2.57, "HISS": 2.46, "r²SCAN": 1.73}, "doubts_on_the_cross_section": "The coupling along the line is very weak, as it is where symmetry forbids it, so other vibrations, or a band just past the edge, may carry the capture.", "direct_multiphonon_cross_section_at_300_K_cm²": {"HSE06": 1.4e-17, "DD-r²SCAN": 5e-16, "HISS": 5.8e-18, "r²SCAN": 9.3e-20}, "its_range_among_the_hybrids_in_decades": 1.9, "in_HSE06": {"coupling_eV_per_u½Å": 0.0039, "coupling_taken_at": "v_O–H_i(-1)", "Sommerfeld_factor_at_300_K": 1.0, "coefficient_at_300_K_cm³_per_s": 1.3e-10, "cross_section_cm²": {"150 K": 7.8e-19, "450 K": 3.5e-17}, "its_activation_energy_near_300_K_eV": 0.07}}, "hole_capture": {"reaction": "v_O–H_i(-1) + h⁺ → v_O–H_i(0)", "centre": "attractive", "energy_released_eV": {"HSE06": 5.21, "DD-r²SCAN": 5.73, "HISS": 5.89, "r²SCAN": 4.5}, "barrier_on_the_curves_eV": {"HSE06": "over 2.5", "DD-r²SCAN": "over 2.5", "HISS": "over 2.5", "r²SCAN": "over 2.5"}, "Marcus's_barrier_eV": {"HSE06": "over 2.5", "DD-r²SCAN": "over 2.5", "HISS": "over 2.5"}, "emitted_light_eV": {"HSE06": 3.52, "DD-r²SCAN": 4.01, "HISS": 4.12, "r²SCAN": 2.86}, "its_width_at_0_K_eV": {"HSE06": 0.46, "DD-r²SCAN": 0.46, "HISS": 0.47, "r²SCAN": 0.45}, "doubts_on_the_cross_section": "In HSE06 the capture releases over three times its relaxation energy, where one vibration gives far too little, and other routes usually take over. An attractive centre often captures much faster through its hydrogen-like states.", "direct_multiphonon_cross_section_at_300_K_cm²": {"HSE06": "under 1e-24", "DD-r²SCAN": "under 1e-24", "HISS": "under 1e-24", "r²SCAN": "under 1e-24"}, "in_HSE06": {"coupling_eV_per_u½Å": 0.042, "coupling_taken_at": "v_O–H_i(-1)", "Sommerfeld_factor_at_300_K": 15.0}}, "agreement_between_methods": {"the_level_lies": {"in the gap's upper half": "HSE06, DD-r²SCAN, HISS and r²SCAN"}, "the_lower_barrier_on_the_curves_is": {"the electron's": "HSE06, DD-r²SCAN, HISS and r²SCAN"}, "the_electron's_capture_is": {"not inverted": "HSE06, DD-r²SCAN, HISS and r²SCAN"}, "the_hole's_capture_is": {"inverted": "HSE06, DD-r²SCAN, HISS and r²SCAN"}, "range_of_λ_among_the_hybrids_as_percent_of_its_mean": 10}, "atoms_in_HSE06": {"orbital_that_takes_the_carrier": "By Löwdin's projections at x = 0.5 and one k-point, which can make like atoms differ, it has 30% on Hf1 (mostly d), 18% on Hf3 (mostly d), 16% on Hf2 (mostly d) and 7% on Hf4 (mostly d), and 3% on the half of the atoms that is furthest from the defect.", "bonds_and_near_distances_that_change_most_Å_from_0_to_-1": ["Hf2–H1 2.102 → 3.368", "Hf3–Hf1 3.467 → 3.162", "Hf1–H1 2.088 → 1.862", "Hf3–H1 2.165 → 1.961", "O7–Hf3 2.088 → 2.282", "Hf2–Hf1 3.982 → 3.818", "Hf2–Hf3 3.412 → 3.249", "O8–Hf1 2.230 → 2.369", "Hf4–O2 2.237 → 2.116"], "shortest_distances_between_a_vacancy's_neighbours_Å": ["Hf–Hf 3.47 → 3.16 (3.41 in the perfect crystal)", "Hf–Hf 3.41 → 3.25 (3.31 in the perfect crystal)", "Hf–Hf 3.98 → 3.82 (3.91 in the perfect crystal)"], "columns": "atom | place at x = 0, in Å from the defect's middle | move to x = 1, in Å | moments at x = 0 and 1, in μB | Bader charges likewise", "nearest_atoms": ["H1 | 0.04 0.03 -0.05 | -0.41 1.18 -0.95 | 0.03 0.00 | -0.67 -0.62", "Hf1 | -1.25 1.44 0.79 | 0.08 -0.02 -0.12 | 0.40 0.00 | 2.42 2.35", "Hf2 | 1.75 -1.14 0.33 | -0.08 0.02 0.02 | 0.02 0.00 | 2.71 2.43", "Hf3 | -0.80 -0.71 -1.90 | 0.06 0.15 0.14 | 0.03 0.00 | 2.72 2.25", "O1 | 0.92 -1.74 -1.52 | -0.02 -0.02 0.03 | 0.00 0.00 | -1.37 -1.37", "O2 | -2.28 0.43 -0.89 | -0.22 -0.04 0.04 | 0.03 0.00 | -1.43 -1.42", "O3 | 0.39 0.81 -2.56 | 0.20 -0.18 -0.24 | 0.01 0.00 | -1.37 -1.35", "O4 | 0.53 2.51 1.01 | 0.00 0.02 0.00 | 0.01 0.00 | -1.37 -1.36", "O5 | -0.45 0.80 2.63 | 0.02 -0.02 -0.02 | 0.02 0.00 | -1.38 -1.38", "O6 | 0.48 -2.56 1.05 | 0.01 -0.05 0.02 | 0.01 0.00 | -1.36 -1.37", "Hf4 | -3.37 -1.08 0.34 | -0.04 -0.03 -0.01 | 0.13 0.00 | 2.70 2.76", "Hf5 | -1.65 -0.68 3.35 | 0.01 0.01 0.00 | 0.07 0.00 | 2.74 2.76", "O7 | -1.44 -2.15 -3.27 | -0.01 0.02 0.01 | 0.00 0.00 | -1.40 -1.41", "O8 | -2.29 3.03 1.95 | -0.02 0.01 0.01 | 0.01 0.00 | -1.40 -1.40"]}, "curves_in_HSE06": {"columns": "x | Q in u½Å | the cell's energy in eV above its own minimum, of v_O–H_i(0) | of v_O–H_i(-1). Brackets mark a point that the curve leaves out, as one charge's electrons are changing their state there or before it, and a dash one that wasn't obtained.", "points": ["-0.63 | -3.04 | 2.581 | (3.228)", "-0.47 | -2.26 | 1.404 | (2.069)", "-0.32 | -1.53 | 0.618 | (1.294)", "-0.18 | -0.86 | 0.181 | (0.851)", "0.00 | 0.00 | 0.000 | 0.623", "0.10 | 0.48 | 0.048 | 0.613", "0.20 | 0.97 | 0.168 | 0.644", "0.30 | 1.45 | 0.326 | 0.666", "0.40 | 1.94 | 0.485 | 0.635", "0.50 | 2.42 | 0.630 | 0.545", "0.60 | 2.90 | 0.761 | 0.415", "0.70 | 3.39 | 0.888 | 0.270", "0.80 | 3.87 | 1.026 | 0.136", "0.90 | 4.36 | 1.193 | 0.038", "1.00 | 4.84 | 1.411 | 0.000", "1.19 | 5.77 | 2.044 | 0.173", "1.35 | 6.53 | 2.846 | 0.622", "1.51 | 7.32 | 3.957 | 1.405", "1.69 | 8.17 | 5.425 | 2.593"]}, "host_crystal": {"primitive_cell_Å": ["5.1136 0.0000 -0.0068", "0.0000 5.1816 0.0000", "-0.8647 0.0000 5.2237"], "supercell_matrix": [[-1, 2, -1], [1, 2, 1], [2, -1, -1]], "nearest_image_Å": 12.4, "means_over_directions_in_r²SCAN": {"optical_permittivity": 4.55, "static_permittivity": 17.6, "mean_longitudinal_optical_phonon_meV": 83}, "masses_of_one_band_and_valley_in_HSE06": {"electron": {"density_of_states": 1.6, "harmonic_mean": 1.3}, "hole": {"density_of_states": 3.1, "harmonic_mean": 2.7}}}, "notes_on_the_results": {"notes_with_values_in_HSE06_unless_they_name_another_method": ["v_O–H_i(0) is never the lowest charge (a negative U), by at least 0.15 eV: +1 and -1 are equal at 5.14 eV from the valence band's edge, though their lowest states and its own aren't all on one kind of site.", "This v_O–H_i(-1) lies 0.23 eV above the lowest that was found at that charge, which lies on site 1 of O's 2 kinds (4 Hf at a mean 2.20 Å in the crystal). The level between the two charges' lowest states, which needs a change of site, is at 4.98 eV from the valence band's edge.", "In HSE06, DD-r²SCAN and HISS an atom moves by over 0.6 Å, so one straight vibration describes the change only roughly.", "In r²SCAN a curve has a hump between the minima, so the straight line is a poor path, and its barriers, phonon energies and cross-sections may be far off."]}, "run_times": ["HSE06 relaxation and search for lower electronic states in our DFT code, 4 runs (144 atoms): 35 to 42 s each on one H100.", "HSE06 in our DFT code: both charges' relaxations, the points of both curves, and the searches for lower electronic states (144 atoms): 352 s on one H100.", "HSE06 relaxation of the perfect supercell, and band edges in the primitive cell, in our DFT code (144 atoms): 19 s on one H200.", "HSE06 electron–phonon couplings with the band edges in our DFT code (144 atoms): 83 s on one H100.", "DD-r²SCAN in our DFT code: both charges' relaxations, the points of both curves, and the searches for lower electronic states (144 atoms): 478 s on one H100.", "DD-r²SCAN relaxation of the perfect supercell, and band edges in the primitive cell, in our DFT code (144 atoms): 17 s on one H200.", "HISS in our DFT code: both charges' relaxations, the points of both curves, and the searches for lower electronic states (144 atoms): 433 s on one H100.", "HISS relaxation of the perfect supercell, and band edges in the primitive cell, in our DFT code (144 atoms): 49 s on one H200.", "r²SCAN in our DFT code: both charges' relaxations, the points of both curves, and the searches for lower electronic states (144 atoms): 1,700 s on 32 vCPUs (Intel Xeon 6975P-C).", "r²SCAN relaxation of the perfect supercell, and band edges in the primitive cell, in our DFT code (144 atoms): 20 s on 32 vCPUs (AMD EPYC)."]}